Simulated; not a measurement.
{"formula": "TiOCl", "space_group": "Pmmn", "property": "the elastic constants, and the bulk, shear and Young's moduli", "method": {"name": "small strains, starting from the crystal as relaxed in PBEsol", "program": "our DFT code", "run_in": "PBEsol", "as_run": ["Our DFT code strained the relaxed crystal, in PBEsol."], "by_quantity": ["bulk modulus: PBEsol, Hill's mean"], "in_general": "The cell is strained slightly along each independent direction, its atoms are relaxed, and the elastic constants are read from the stresses, in the ground state's own method and magnetic order. The moduli are Hill's means for a dense polycrystal at 0 K. They say how a perfect crystal gives at first, and nothing of when it yields or breaks. Our DFT code, VASP or ABINIT gives the forces and stresses, and our own scripts fit the constants to them. Outside our DFT code they also relax the atoms, and they correct VASP's stress for its cutoff."}, "notes": ["Our DFT code strained the relaxed crystal, in PBEsol."], "caution": "Some of these results are doubtful; see the notes after them.", "values": {"bulk_modulus_in_GPa": 23, "shear_modulus_in_GPa": 19, "Young's_modulus_in_GPa": 45}, "structure": {"origin_choice": 2, "cell": {"a": 3.207, "b": 3.97, "c": 7.982}, "sites": [["Ti", "2a", 0.25, 0.25, 0.0861], ["O", "2b", 0.25, 0.75, 0.0762], ["Cl", "2b", 0.25, 0.75, 0.6912]], "relaxed_in": "PBEsol", "starting_structure": "a measured one from the Crystallography Open Database"}, "notes_on_the_results": {"notes": ["Elastic constants in GPa (atoms relaxed under strains of about 2%, x along a and y in the plane of a and b): C₁₁ = 135, C₁₂ = −2.4, C₁₃ = 2.3, C₂₂ = 231, C₂₃ = 2.2, C₃₃ = 4.8, C₄₄ = 2.0, C₅₅ = 2.4, C₆₆ = 42.4.", "A polycrystal, by Hill's mean: bulk modulus 23.2 GPa, shear modulus 19.0 GPa, Young's modulus 44.7 GPa, Poisson's ratio 0.18. The crystal is so anisotropic that the mean is only a rough guide, since Reuss's and Voigt's bounds put the bulk modulus between 4.7 and 41.6 GPa and the shear modulus between 4.0 and 33.9 GPa.", "A strain moves atoms by up to 0.08 Å, so a constant may depend on the strain's size."]}, "run_times": {"this_calculation": ["Our DFT code, PBEsol relaxation in a fixed cell for the elastic constants, 7 runs (6 atoms, 3,213 k-points): from 27 s (5 steps) to 89 s (6 steps) on 16 vCPUs, summing to 6.2 min.", "Our DFT code, PBEsol single point for the elastic constants (6 atoms, 3,213 k-points): 32 s on 4 vCPUs (Intel Xeon).", "Together these used 1.7 vCPU-hours."]}}